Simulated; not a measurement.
{"formula": "CuCoCrO4", "space_group": "P4_122", "property": "electric field gradients and quadrupole couplings", "method": {"name": "r²SCAN+U (U = 3 eV on Cu, 2.3 eV on Co and 1 eV on Cr)", "program": "dft", "known_error": "In our tests on 74 crystals, none a known magnet or with a U, 83 quadrupole couplings lay typically 10% from the measured ones, but small ones can be far off, and in four salts with nearly degenerate d orbitals Fe's Mössbauer splittings were mostly 1.6 to 3 times too large."}, "notes": ["The gradients are for atoms at rest. Vzz is the tensor's principal value of largest size. A coupling is the size of eQVzz/h, for the isotope's tabulated quadrupole moment Q (Stone, IAEA, INDC(NDS)-0833, 2021). A site's number counts its element's sites in the structure's order.", "The gradients are those of the magnetic state, whose order, uneven filling of the orbitals or slight distortion can give a site a gradient or an asymmetry that the structure's symmetry forbids. Where it makes a site's atoms differ, the largest is given. An NQR line leaves out the hyperfine field of that order, which would split it.", "The remaining notes are on the crystal's structure and ground state.", "In our tests on ten oxides and oxychlorides of divalent Cu, the gap in r²SCAN with a U missed measured ones by 0.4 eV on average, and was from 1.0 too narrow to 0.4 too wide.", "r²SCAN+U can choose the wrong magnetic order, or give one to a crystal that really has none.", "Where Cu is beyond divalent, the gap and the moments can be false: r²SCAN with a U gave both to LaCuO₃, whose films are paramagnetic metals (Wang et al., arXiv:2504.07369, 2025)."], "caution": "Some of these results are doubtful; see the notes after them.", "values": {"sites": {"Cu": {"Vzz_1e21_V_per_m2": -20.4, "asymmetry": 0.01, "Vzz_axis": "at 67° to its shortest bond (to O)", "isotope": "63Cu", "quadrupole_coupling_size_MHz": 108, "highest_NQR_line_MHz": 54.2}, "Co": {"Vzz_1e21_V_per_m2": 1.13, "asymmetry": 0.29, "isotope": "59Co", "quadrupole_coupling_size_MHz": 11.5, "highest_NQR_line_MHz": 2.44}, "Cr": {"Vzz_1e21_V_per_m2": -1.87, "asymmetry": 0.94, "isotope": "53Cr", "quadrupole_coupling_size_MHz": 6.79, "highest_NQR_line_MHz": 3.86}, "O1": {"Vzz_1e21_V_per_m2": -3.67, "asymmetry": 0.53, "isotope": "17O", "quadrupole_coupling_size_MHz": 2.27, "highest_NQR_line_MHz": 0.65}, "O2": {"Vzz_1e21_V_per_m2": 3.23, "asymmetry": 0.85, "isotope": "17O", "quadrupole_coupling_size_MHz": 2.0, "highest_NQR_line_MHz": 0.542}}}, "structure": {"cell": {"a": 5.954, "c": 7.646}, "sites": [["Cu", "4c", 0.2478, 0.2478, 0.375], ["Co", "4a", 0, 0.2451, 0], ["Cr", "4b", 0.5, 0.2431, 0], ["O", "8d", 0.0344, 0.2429, 0.751], ["O", "8d", 0.2444, 0.4581, 0.0058]], "relaxed_in": "r²SCAN+U (U = 3 eV on Cu, 2.3 eV on Co and 1 eV on Cr)", "starting_structure": "a calculated one from the Open Quantum Materials Database"}, "ground_state": {"method": "r²SCAN+U", "program": "dft", "energy_above_hull_meV_per_atom": 31, "magnetic_order": "ferrimagnetic"}, "notes_on_the_results": {"notes": ["Among the atoms of Cu, Vzz lies along 4 different directions.", "By Löwdin's projections, Cu's d orbitals hold 9.29 electrons, and dxy + dx²−y² − (dxz + dyz)/2 − dz² is −0.64, with z along the axis of Vzz. These counts move charge from anions to cations, so they compare only between sites with like neighbours, and to about 0.03 electron. A positive imbalance makes Vzz more positive, but uneven p orbitals, which aren't counted, often outweigh it.", "Where the asymmetry is near 1, Vzz's sign and axis say little.", "The remaining notes are on the crystal's structure and ground state.", "The electrons with a U may settle in several states, and this is the lowest that a search found in this cell."]}, "run_times": {"this_property": ["r²SCAN+U single point with electric field gradients (28 atoms, 150 k-points, spin-polarised): 99 s on 16 vCPUs (AMD EPYC).", "r²SCAN+U single point (28 atoms, 150 k-points, spin-polarised): 2.1 min on 16 vCPUs (AMD EPYC).", "Together these used 60 vCPU-minutes."]}}